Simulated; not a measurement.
{"formula": "AgCu2SbTe4", "space_group": "I-42m", "property": "surface energy and work function", "of": {"face": "(0 0 1)", "terminations": ["2 Te, with 2 Cu at 1.31 Å beneath it as cut", "AgSb, with 2 Te at 1.72 Å beneath it as cut"]}, "method": {"name": "r²SCAN+rVV10 on a slab", "program": "dft", "known_error": "In our r²SCAN tests, work functions were 0.2 eV too low on average and up to 0.7 (37 faces of 16 crystals), and five elements' mean surface energies within 21% of measurement; compounds' are untested."}, "notes": ["The surface stress is rough: in our test on one face of a metal, it went from 0.8 to 1.9 N/m with the mesh and the thickness.", "The cut breaks 5.2 Ag–Te (2.76 Å) and 5.2 Sb–Te (2.81 Å) bonds per nm², for the two new faces together.", "The slab's two sides differ, so its energy and stress are their means, and any pair of numbers is in the order of the terminations.", "The slab is bare and stoichiometric. A learned potential (PET-OMat) chose its cut and starting positions, from which r²SCAN+rVV10 relaxed it, with its middle held. A reconstruction may have been missed, and no other thickness was tried.", "The values leave out spin–orbit coupling.", "The remaining notes are on the crystal's structure and ground state.", "r²SCAN+rVV10 puts Cu's and Ag's filled d levels too high, so such a compound's gap is typically 0.6 to 1.1 eV too narrow, and can close."], "caution": "Some of these results are doubtful; see the notes after them.", "structure": {"cell": {"a": 6.182, "c": 12.149}, "sites": [["Ag", "2a", 0, 0, 0], ["Cu", "4d", 0, 0.5, 0.25], ["Sb", "2b", 0, 0, 0.5], ["Te", "8i", 0.2465, 0.2465, 0.1418]], "relaxed_in": "r²SCAN+rVV10", "starting_structure": "a calculated one from the Alexandria database", "slab": {"atoms": 24, "thickness_A": 18.2, "surface_cell": {"a": 6.18, "b": 6.18, "gamma": 90.0}}}, "values": {"mean_surface_energy_J_per_m2": 0.52, "work_function_eV": [5.12, 4.7], "mean_tensile_surface_stress_averaged_over_directions_N_per_m": 0.9, "outer_atoms_move_out_from_slab_middle_A": [{"Te": -0.06}, {"Ag": -0.82, "Sb": 0.09}]}, "ground_state": {"method": "r²SCAN+rVV10", "program": "dft", "energy_above_hull_meV_per_atom": 43, "magnetic_order": "none"}, "notes_on_the_results": {"notes": ["Relaxing forms new Ag–Sb bonds of 2.74 Å.", "It moves Ag atoms by up to 1.6 Å, so the values are of a face that has rearranged, and may no longer end as it was cut.", "Another cut of this face gives 0.47 J/m²."]}, "run_times": {"this_property": ["The learned potential PET-OMat, first guess at the structure, which DFT may not use (8 atoms): 18 s on 4 vCPUs (Intel Xeon).", "The learned potential PET-OMat, screening and relaxations of candidate slabs, 3 runs (at most 112 atoms): from 51 s (1 face) to 4.3 min (13 faces) on 16 vCPUs, summing to 7.1 min.", "r²SCAN+rVV10 relaxation in a fixed cell (24 atoms, 25 k-points, cell with vacuum, 5 steps): 6 s on one H100 GPU.", "r²SCAN+rVV10 single point (24 atoms, 56 k-points, cell with vacuum): 60 s on 16 vCPUs (AMD EPYC).", "r²SCAN+rVV10 single point, 2 runs: 7.2 min (8 atoms, 1,064 k-points) and 17 min (16 atoms, 432 k-points) on 4 vCPUs.", "r²SCAN+rVV10 relaxation in a fixed cell, 5 runs (cell with vacuum): from 31 s (24 atoms, 36 k-points, 5 steps) to 7.4 min (48 atoms, 18 k-points, 9 steps) on 16 vCPUs, summing to 12 min.", "r²SCAN+rVV10 single point, 7 runs: from 35 s (24 atoms, 81 k-points, cell with vacuum) to 4.1 min (48 atoms, 36 k-points, cell with vacuum) on 16 vCPUs, summing to 12 min.", "r²SCAN+rVV10 single point with band energies (48 atoms, 36 k-points, bands at 14 k-points, cell with vacuum): 1.9 min on 16 vCPUs (AMD EPYC).", "Together these used 11 vCPU-hours and 6 s of an H100.", "These runs were for 6 cuts of its faces together."]}}